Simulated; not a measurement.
{"formula": "Y4Rh9Ga5", "space_group": "R-3m", "property": "optical response and colour of a metal", "method": {"name": "r²SCAN", "program": "dft", "known_error": "In our tests on 21 metals, its reflectance near 633 nm missed the measured one by 4 percentage points in the median, but by 19 to 28 in copper, TiN and AuAl₂, and in an earlier test by 38 in VN."}, "notes": ["The spectrum is that of independent particles, without local fields or spin–orbit coupling. The free electrons' damping isn't calculated, but taken as 0.1 eV. The transitions between bands are smeared by 0.1 eV, and their lifetimes, which would smooth peaks and dips, are left out.", "A reflectance is a flat surface's at normal incidence, and the colour is that of its mirror reflection in daylight. They and ε are means over polarisations. The film is free-standing and has that mean ε, and the sunlight is AM1.5G. The sphere is far smaller than the wavelength, and a value for a range is a mean over photon energy.", "The lowest plasmon is taken as the first energy at which ε₁ rises through zero with an ε₂ under 2, or under 5 if that zero is sharp. The strongest peak of energy loss can lie far higher. Over 8 eV ε₁ often grazes zero, so the plasmon can be many eV wide, and another zero could have counted. Its energy hasn't been tested against measurement."], "values": {"unscreened_plasma_energy_of_free_electrons_eV": 3.17, "least_unscreened_plasma_energy_over_polarisations_eV": 2.14, "polarisation_of_plasmon_and_onset": "along c", "lowest_plasmon_eV": 12.81, "interband_onset_eV": null, "reflectance_percent": {"450 nm": 53, "550 nm": 65, "633 nm": 64, "650 nm": 63}, "permittivity_at_633_nm": {"ε1": -7.4, "ε2": 23}, "interband_ε2": {"0.5 eV": 78, "0.75 eV": 56, "1 eV": 44, "1.25 eV": 36, "1.5 eV": 30, "2 eV": 22, "3 eV": 9.4, "5 eV": 7.7}, "plasmonic_quality_−ε1/ε2_at_633_nm": 0.32, "colour_CIELAB": {"L*": 84, "a*": -2, "b*": 10, "C*": 10}, "sunlight_absorbed_by_an_opaque_piece_percent": 37, "daylight_through_a_10_nm_film_percent": 24, "width_of_hyperbolic_range_eV": 0.0, "absorption_of_a_small_sphere_in_water_um2_per_um3": {"400 to 700 nm": 19, "700 to 1350 nm": 4.1}, "mean_interband_ε2_from_800_to_2500_nm": 47}, "structure": {"cell": {"a": 5.531, "c": 34.754}, "sites": [["Y", "6c", 0, 0, 0.3528], ["Y", "6c", 0, 0, 0.4512], ["Rh", "9d", 0.5, 0, 0.5], ["Rh", "18h", 0.1642, 0.8358, 0.7226], ["Ga", "3a", 0, 0, 0], ["Ga", "6c", 0, 0, 0.1109], ["Ga", "6c", 0, 0, 0.2219]], "relaxed_in": "r²SCAN", "starting_structure": "a guess, made by putting other elements into another crystal's structure, and relaxing or resizing it with learned potentials"}, "ground_state": {"method": "r²SCAN", "program": "dft", "energy_above_hull_meV_per_atom": 0, "magnetic_order": "none"}, "notes_on_the_results": {"notes": ["The free electrons' plasma energy is 3.17 eV (2.1 across c and 4.6 along c). The plasmon is given for light polarised along c, where the crystal conducts best. With the transitions between bands, the lowest plasmon lies at 12.81 eV, where that polarisation's ε₁ rises through zero and ε₂, with the free electrons' part, is 1.7.", "For light polarised along c, the ε₂ of the transitions between bands is already over 1 at 0.3 eV, the lowest energy that is looked at, so no onset is given. A clear window, in which it stays under 1 just above the plasmon, is looked for only where the plasmon lies under 5 eV.", "At 633 nm, by axis, ε is −0.92 + 25i across c and −20 + 19i along c. Depending on the polarisation, it reflects 58% across c and 76% along c, a contrast of 19 points by the unrounded values.", "The absorption of a small sphere of it in water has no strong, clear peak between 0.5 and 5 eV, but rises to 57 μm² per μm³ by 5 eV. The sphere's plasmon needs ε₁ near −3.5 and a small ε₂.", "From 3.61 eV to 5.21 eV, ε₁ is negative for one polarisation and positive for another, and that is the widest of several such stretches. But to count as hyperbolic it has to be larger in size than ε₂ in both, and no such range is 0.05 eV wide. Within that stretch it comes nearest at 4.78 eV, where ε is 1.1 + 7.4i across c and −1.4 + 8.9i along c."]}, "run_times": {"this_property": ["r²SCAN single point with independent-particle optics (18 atoms, 242 k-points, 121-point k-mesh for the optics, 289 bands, k·p interpolation between the k-points): 4.2 min on 4 vCPUs (Intel Xeon)."]}}